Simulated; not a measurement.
{"material": "amorphous Ga₁₅Sb₁₃Te₇₂", "nominal_atomic_percent": {"Ga": 15.0, "Sb": 13.0, "Te": 72.0}, "how_its_cells_were_made": "A learned potential (a NEP) cooled 6 melts of about 100 atoms (starting temperature 1200 K) at 0.7 K/ps, under 0.3 GPa, and another, PET-MAD, annealed them. VASP, in r²SCAN+rVV10 without spin, then relaxed each glass's atoms and volume at 0 K. The melts were cooled under a load, which was chosen to bring six trial glasses near their measured densities. So fast a quench leaves more disorder than a real glass has, and the composition may really crystallise or unmix.", "cell": "Number 4 of 6. One cell's values scatter about the glass's.", "atoms_in_the_cell": {"Ga": 15, "Sb": 13, "Te": 72}, "structure": {"method": "A learned potential's quench, last relaxed in r²SCAN+rVV10 by our DFT code.", "cubic_cell_side_angstrom": 15.22, "positions_angstrom": {"Ga": [[14.25, 0.52, 11.38], [0.51, 3.38, 5.81], [8.59, 2.96, 4.06], [1.24, 7.33, 9.18], [2.22, 1.58, 9.64], [14.39, 9.96, 7.35], [8.97, 10.26, 1.81], [8.79, 6.54, 3.04], [5.65, 7.12, 8.85], [12.38, 12.64, 6.21], [0.74, 5.2, 2.95], [1.71, 1.45, 2.63], [9.86, 0.18, 6.23], [0.02, 6.84, 12.49], [14.13, 6.91, 6.04]], "Sb": [[8.47, 12.33, 11.99], [4.41, 13.84, 4.68], [0.5, 13.39, 8.22], [11.94, 8.74, 11.49], [9.08, 4.66, 14.9], [11.83, 0.92, 14.15], [3.13, 13.98, 0.76], [4.46, 2.38, 6.76], [7.93, 0.97, 14.84], [3.96, 4.47, 11.08], [10.52, 13.57, 3.02], [8.24, 7.26, 11.47], [2.25, 10.41, 14.44]], "Te": [[6.18, 11.46, 13.38], [9.67, 2.16, 7.88], [7.54, 8.75, 3.32], [10.89, 6.22, 12.24], [13.83, 12.32, 0.55], [3.91, 2.58, 3.64], [13.85, 4.55, 7.08], [11.15, 3.7, 4.31], [12.26, 15.05, 5.2], [13.34, 1.36, 9.1], [11.49, 10.69, 2.44], [5.4, 0.67, 13.59], [4.1, 12.79, 12.11], [7.67, 12.59, 1.95], [14.35, 11.32, 9.65], [6.59, 5.71, 13.76], [2.63, 7.2, 12.6], [0.83, 12.91, 14.13], [1.37, 14.12, 2.95], [5.23, 0.19, 2.46], [5.54, 8.94, 10.78], [7.65, 14.6, 10.65], [13.96, 8.24, 0.41], [1.16, 9.46, 1.58], [11.63, 12.4, 8.73], [4.35, 6.66, 2.13], [14.58, 9.37, 13.11], [7.34, 3.74, 6.31], [3.85, 11.06, 1.53], [1.67, 1.24, 6.99], [1.38, 14.6, 10.83], [4.84, 2.0, 9.74], [10.8, 0.43, 9.92], [14.15, 2.32, 13.3], [2.13, 5.55, 0.73], [3.37, 5.73, 8.61], [10.49, 6.82, 0.93], [11.12, 10.38, 13.75], [14.74, 11.84, 5.55], [7.31, 5.25, 9.74], [2.13, 9.23, 10.76], [1.31, 3.53, 11.04], [5.53, 7.87, 15.21], [4.81, 13.26, 9.41], [1.95, 1.51, 15.2], [8.84, 9.1, 14.63], [10.32, 6.17, 5.11], [1.15, 8.29, 6.75], [14.81, 2.77, 3.33], [8.42, 0.38, 4.05], [12.42, 14.07, 12.34], [14.22, 6.4, 10.17], [7.35, 10.54, 9.47], [6.38, 11.84, 4.42], [9.29, 13.77, 14.52], [11.82, 4.27, 1.6], [14.24, 5.54, 14.59], [13.17, 14.88, 1.21], [6.0, 6.0, 5.27], [10.14, 11.59, 5.15], [9.68, 8.89, 9.46], [6.73, 8.19, 6.75], [8.01, 2.51, 12.39], [10.62, 2.81, 11.55], [14.19, 7.02, 3.41], [2.86, 11.85, 7.91], [4.28, 2.97, 14.8], [12.3, 8.54, 6.94], [7.46, 4.38, 2.16], [5.85, 15.16, 6.76], [9.02, 13.13, 7.37], [2.45, 4.97, 4.95]]}}, "density": {"method": "The volume that VASP's r²SCAN+rVV10 gave after the learned potential's quench.", "known_error": "It was about 4% under the measured density in 32 chalcogenide glasses and films.", "g_per_cm3": 5.56}, "thermal_conductivity": {"method": "Calculated by the harmonic theory of Allen and Feldman, in r²SCAN+rVV10 without spin, by our plane-wave PAW DFT code. That relaxed the cell's atoms again at its volume, to 0.003 eV/Å, and found its force constants by perturbation theory, at 420 eV and Γ. They were interpolated to 4×4×4 wavevectors, with the long-ranged forces of the Born charges. A mode's diffusivity sums its couplings to the others by the heat flux, and we gave that sum's delta function a Gaussian's standard deviation of 0.28 meV, which is four spacings of the lower half of the modes. The modes have Bose–Einstein statistics, and the structure is frozen at every temperature. Anharmonicity, the long free paths of sound waves, any electrons' heat and a film's interfaces are left out.", "known_error": "It usually reads low, and it failed its check on changes. For about 35 chalcogenide glasses and films at room temperature, it gave a median of about 0.75 of the measured value, and 0.6 to 1.15 for eight in ten. Most bulk selenides read about 0.7, as did Ge₂Sb₂Te₅, the best-measured film, while one laboratory's films and two Te-rich glasses mostly read high. It followed the changes among bulk Ge–Ga–Se glasses, but among like tellurides it did worse than assuming none. Other temperatures are unchecked, and many such glasses soften or crystallise below 600 K.", "at_300_k_w_per_m_k": 0.13, "along_x_y_and_z_at_300_k_w_per_m_k": [0.133, 0.128, 0.128], "by_temperature_w_per_m_k": {"100 K": 0.122, "150 K": 0.127, "200 K": 0.128, "250 K": 0.129, "300 K": 0.13, "400 K": 0.13, "500 K": 0.13, "600 K": 0.131}}, "dielectric_response": {"method": "Perturbation theory in r²SCAN+rVV10 by our DFT code, on one shifted k-point, with the ions' part from the harmonic modes at Γ. One soft mode can dominate that part in a cell.", "known_error": "These weren't checked against measurements, and defect levels in a quenched cell's gap can inflate them. In 99 chalcogenide cells the electronic constant was a median 6% above that of a method in VASP, and the static one 9%. In this cell, the program warned that the k-points may be too few for this response.", "electronic_dielectric_constant": 15.2, "static_dielectric_constant": 32.5, "mean_born_charges_e": {"Ga": 2.38, "Sb": 3.33, "Te": -1.1}}, "run_times": ["r²SCAN+rVV10 relaxation, perturbation theory with a field and Allen–Feldman sums in our DFT code (100 atoms): 5,529 s on 16 vCPUs (AMD EPYC)."]}